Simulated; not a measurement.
{"material": "amorphous Si₅₀Al₂₁La₁₇Sr₁₂ oxide", "nominal_atomic_percent": {"Al": 7.81, "La": 6.32, "O": 62.83, "Si": 18.59, "Sr": 4.46}, "how_its_cells_were_made": "The learned potential PET-MAD-S 1.6 cooled 6 melts of about 100 atoms (starting temperature 3200 to 4000 K) at 71 to 87 K/ps, with its pressure corrected to DFT's, to 45% of their starting temperature, and then to 300 K in a few ps. VASP, in r²SCAN+rVV10 without spin, then relaxed each glass's atoms and volume at 0 K. Springs kept the hot anions from pairing. So fast a quench leaves more disorder than a real glass has, and the composition may really crystallise or unmix.", "cell": "Number 1 of 6. One cell's values scatter about the glass's.", "atoms_in_the_cell": {"Al": 8, "La": 6, "O": 64, "Si": 19, "Sr": 5}, "structure": {"method": "A learned potential's quench, last relaxed in r²SCAN+rVV10 by our DFT code.", "cubic_cell_side_angstrom": 11.224, "positions_angstrom": {"Al": [[8.2, 8.19, 7.82], [10.99, 3.86, 4.2], [5.85, 6.55, 8.44], [5.01, 10.44, 6.84], [8.4, 9.13, 0.42], [5.88, 3.91, 4.37], [9.03, 9.88, 3.31], [5.97, 3.53, 7.33]], "La": [[7.98, 0.91, 9.0], [9.06, 4.38, 7.56], [0.01, 11.12, 7.15], [3.27, 0.55, 9.23], [10.81, 0.67, 0.02], [2.78, 2.01, 5.39]], "O": [[7.16, 9.06, 9.1], [3.76, 0.39, 6.79], [10.74, 6.88, 1.11], [7.94, 7.41, 0.13], [10.03, 8.48, 3.77], [5.52, 3.07, 1.39], [0.25, 7.06, 5.41], [4.27, 4.47, 4.7], [9.33, 5.14, 10.19], [7.23, 2.99, 8.32], [4.44, 6.59, 5.9], [10.14, 0.1, 9.23], [2.53, 5.14, 6.63], [1.43, 3.7, 4.58], [0.12, 8.31, 7.76], [4.99, 7.53, 9.59], [0.86, 7.77, 10.32], [2.25, 6.94, 8.51], [0.11, 5.71, 7.57], [9.0, 0.88, 6.55], [1.86, 9.81, 8.85], [10.89, 5.33, 3.18], [6.84, 3.92, 5.83], [5.48, 5.67, 0.98], [6.78, 4.7, 3.1], [7.84, 4.28, 0.85], [8.79, 9.57, 6.92], [0.43, 9.7, 5.47], [3.68, 1.55, 2.64], [10.57, 4.16, 0.91], [6.58, 7.48, 7.09], [9.18, 6.93, 6.65], [4.76, 9.93, 8.55], [3.48, 7.78, 1.91], [7.98, 9.21, 2.11], [1.69, 5.4, 1.48], [7.23, 5.88, 9.19], [10.65, 3.02, 8.34], [2.93, 0.28, 0.33], [5.89, 2.19, 3.81], [9.65, 4.12, 5.31], [4.34, 3.23, 6.77], [1.17, 1.0, 2.19], [0.64, 0.96, 4.85], [5.54, 9.6, 11.15], [7.82, 10.8, 11.22], [10.42, 2.45, 3.26], [5.03, 9.14, 5.7], [10.13, 9.32, 0.18], [1.75, 4.27, 8.99], [1.54, 8.18, 3.59], [9.16, 2.38, 10.8], [5.74, 0.84, 10.19], [9.24, 7.49, 9.09], [1.19, 9.08, 1.24], [1.21, 1.94, 10.13], [6.64, 11.16, 6.83], [5.12, 5.13, 7.76], [8.07, 10.67, 4.56], [6.55, 7.35, 4.4], [2.92, 10.3, 2.74], [5.89, 0.45, 1.68], [1.67, 1.86, 7.64], [10.16, 11.16, 2.83]], "Si": [[8.08, 10.8, 6.17], [5.27, 1.8, 2.36], [0.07, 8.24, 0.43], [10.76, 7.08, 6.87], [2.36, 8.83, 2.34], [0.01, 1.04, 3.39], [1.69, 5.5, 7.94], [0.23, 8.48, 4.53], [6.21, 11.13, 0.17], [9.21, 3.91, 0.06], [1.33, 8.31, 8.86], [8.42, 6.53, 10.08], [5.66, 7.67, 5.68], [6.38, 4.48, 1.51], [2.69, 0.45, 1.88], [0.11, 5.42, 1.62], [5.63, 9.04, 9.58], [0.94, 2.78, 8.78], [4.14, 4.97, 6.33]], "Sr": [[8.74, 6.29, 4.19], [2.34, 5.8, 3.87], [8.35, 2.11, 4.51], [5.93, 7.85, 2.08], [3.33, 6.22, 11.18]]}}, "density": {"method": "The volume that VASP's r²SCAN+rVV10 gave after the learned potential's quench.", "known_error": "It was 4% from the measured density (root mean square) in 45 oxide glasses and dense films.", "g_per_cm3": 3.58}, "thermal_conductivity": {"method": "Calculated by the harmonic theory of Allen and Feldman, in r²SCAN+rVV10 without spin, by our plane-wave PAW DFT code. That relaxed the cell's atoms again at its volume, to 0.003 eV/Å, and found its force constants by perturbation theory, at 500 eV and Γ. They were interpolated to 4×4×4 wavevectors, with the long-ranged forces of the Born charges. A mode's diffusivity sums its couplings to the others by the heat flux, and we gave that sum's delta function a Gaussian's standard deviation of 1.3 meV, which is four spacings of the lower half of the modes. The modes have Bose–Einstein statistics, and the structure is frozen at every temperature. Anharmonicity, the long free paths of sound waves, any electrons' heat and a film's interfaces are left out.", "known_error": "It usually reads low, and it failed its check on films. For about 55 bulk oxide glasses at room temperature, it gave a median 0.8 of the measured value, and 0.65 to 1.1 for eight in ten. About a quarter of those were measured as diffusivities, which we multiplied by our own heat capacities. For 19 oxide and nitride films the median was 0.8 too, but that range was 0.5 to 1.6, and it predicted the changes between one laboratory's films no better than assuming none. In–Zn and In–Ga–Zn oxides read 0.45 to 0.75, and no oxide of Hf or Zr could be checked. Other temperatures are nearly unchecked, and the cold values can be much lower still, as Si₃N₄'s was at 100 K.", "at_300_k_w_per_m_k": 0.712, "along_x_y_and_z_at_300_k_w_per_m_k": [0.707, 0.706, 0.722], "by_temperature_w_per_m_k": {"100 K": 0.375, "150 K": 0.505, "200 K": 0.596, "250 K": 0.662, "300 K": 0.712, "400 K": 0.779, "500 K": 0.821, "600 K": 0.848}}, "dielectric_response": {"method": "Perturbation theory in r²SCAN+rVV10 by our DFT code, on a shifted 2×2×2 mesh, with the ions' part from the harmonic modes at Γ. One soft mode can dominate that part in a cell.", "known_error": "These weren't themselves checked against measurements. In 356 oxide cells both constants were a median 2% above those of a method in VASP, whose static constant erred by about 25% against measured oxides. That one was 1.6 to 1.8 times too high for five of nine films with much La or Zr, and only 0.4 to 0.6 of the four highest measured constants, those of Nb₂O₅, SrTa₂O₆, LaLuO₃ and a bismuth borate.", "electronic_dielectric_constant": 2.76, "static_dielectric_constant": 9.09, "mean_born_charges_e": {"Al": 2.67, "La": 3.89, "O": -1.83, "Si": 3.18, "Sr": 2.47}}, "run_times": ["r²SCAN+rVV10 relaxation, perturbation theory with a field and Allen–Feldman sums in our DFT code (102 atoms): 562 s on 16 vCPUs (AMD EPYC)."]}